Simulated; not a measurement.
{"formula": "NaICl4", "space_group": "C2/c", "property": "orbital make-up of the electronic states", "method": {"name": "r²SCAN+rVV10, with Löwdin's projections of the states", "program": "our DFT code", "known_error": "In our tests on 61 crystals, our DFT code and VASP agreed within 0.05 eV on a centre and 1 point on a share nine times in ten, but another choice of orbitals often changes a share by 10 to 60% of itself, and typically moves a centre by 0.1 eV, or by 0.3 for an early metal's d and 0.7 for a metal's p."}, "notes": ["Our DFT code projects the states on free atoms' orbitals, made orthogonal by Löwdin's method, and our own script averages over energy, so counts and shares are approximate.", "A shell's centre is the mean energy of the middle 80% of its filled states, over all its element's atoms, and its marks are the means around their 10% and 90% points. Its count includes its share of the bonds, so a formally empty shell has one too.", "Energies are from the valence-band top, and states are counted down to −17 eV. A shell may have gaps between its marks, so its centre is a mean and needn't be a level. Weight in a distant band can pull a mark far out, and the centre too.", "The shares of the highest filled and the lowest empty state are means over any states that are degenerate with them. Those within 0.3 eV can differ, since a flatter band nearby can outweigh that state.", "The rest of the states lies in shells that aren't named, such as most elements' outer s, or in no orbital, as between the atoms. Most metals' empty p shells aren't projected on, so their neighbours' counts and shares take in part of that weight.", "These states are calculated without spin–orbit coupling, which would split I 5p.", "The remaining notes are on the crystal's structure and ground state.", "The gap of a halide in r²SCAN+rVV10 is typically 25 to 35% too narrow, by our tests.", "With spin–orbit coupling a gap in r²SCAN+rVV10 is usually too narrow, so it needn't be nearer the real one than the gap without."], "caution": "The crystal's structure or ground state is in some doubt; see the notes after the results.", "values": {"filled_shells": {"I 5p": {"electrons_per_atom": 4.0, "centre_eV": null, "lower_mark_eV": null, "upper_mark_eV": -0.1}, "Cl 3p": {"electrons_per_atom": 5.4, "centre_eV": -1.86, "lower_mark_eV": -4.2, "upper_mark_eV": -0.8}}, "shares_within_0.3_eV_of_the_valence_band_top_percent": {"Cl 3p": 59, "I 5p": 40, "the rest": 1}, "shares_within_0.3_eV_of_the_conduction_band_bottom_percent": {"I 5p": 48, "Cl 3p": 45, "the rest": 6}, "shares_of_the_highest_filled_state_percent": {"Cl 3p": 61, "I 5p": 38, "the rest": 1}, "shares_of_the_lowest_empty_state_percent": {"I 5p": 50, "Cl 3p": 42, "the rest": 9}}, "structure": {"cell": {"a": 7.676, "b": 14.011, "c": 7.493, "beta": 118.42}, "sites": [["Na", "4e", 0, 0.0673, 0.25], ["I", "4e", 0, 0.5739, 0.25], ["Cl", "8f", 0.2402, 0.0581, 0.6792], ["Cl", "8f", 0.2519, 0.1963, 0.2116]], "relaxed_in": "r²SCAN+rVV10", "starting_structure": "a calculated one from the Open Quantum Materials Database"}, "ground_state": {"method": "r²SCAN+rVV10", "program": "our DFT code", "energy_above_hull_meV_per_atom": 21, "magnetic_order": "none"}, "notes_on_the_results": {"notes": ["Part of I 5p lies far down, among the s bands, which pull its lower mark down to −8.7 eV, and can pull its centre too, which comes out at −3.66 eV, so neither is given as a value.", "The remaining notes are on the crystal's structure and ground state.", "The crystal's relaxation moved far from the starting structure.", "Another structure of this formula, one built by analogy with a form of KICl₄, in space group P2_1/c, lies 13 meV per atom below the crystal."]}, "run_times": {"this_property": ["Our DFT code, r²SCAN+rVV10 single point with density of states (12 atoms, 4×4×4 k-mesh, 9×9×9 k-mesh for the density of states): 47 s on 16 vCPUs (Intel Xeon)."]}}